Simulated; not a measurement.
{"formula": "YCr6P4", "space_group": "P-6m2", "property": "a calculation that gave no result", "of": {"calculation": "magnetocrystalline anisotropy", "settings": {"functional": "r2SCAN", "self-consistent": false}}, "method": {"name": "magnetocrystalline anisotropy, for the crystal as relaxed in r²SCAN", "program": "dft"}, "notes": ["The remaining notes are on the crystal's structure and ground state.", "r²SCAN puts the magnetic metals Cr, Fe and Co too low in energy beside many of their compounds, so one that has been made can seem unstable, most of all where that element is among its competing phases.", "r²SCAN can give a metal moments that are too large, or that the real one lacks, and can choose the wrong order.", "r²SCAN's large moments on Cr made several metals' volumes over 5% too large in our tests."], "caution": "The crystal's structure or ground state is in some doubt; see the notes after the results.", "structure": {"cell": {"a": 7.099, "c": 3.624}, "sites": [["Y", "1a", 0, 0, 0], ["Cr", "3j", 0.5388, 0.4612, 0], ["Cr", "3k", 0.2078, 0.7922, 0.5], ["P", "1c", "1/3", "2/3", 0], ["P", "3k", 0.8206, 0.1794, 0.5]], "relaxed_in": "r²SCAN", "starting_structure": "a guess, made by putting other elements into a structure that a learned potential had relaxed, and scaling its cell"}, "ground_state": {"method": "r²SCAN", "program": "dft", "energy_above_hull_meV_per_atom": 35, "magnetic_order": "antiferromagnetic"}, "notes_on_the_results": {"notes": ["The anisotropy is not settled, since the spins' response to spin–orbit coupling comes out unstable. An unstable response may be the method's fault, or the calculated collinear order may be no minimum.", "The remaining notes are on the crystal's structure and ground state.", "A non-collinear magnetic order, of which none was calculated, is likely to be lower.", "In its magnetic order, a distortion strains the crystal by up to 0.3% and shifts atoms by up to 0.08 Å, which is averaged out in the structure that is given."]}, "run_times": {"this_calculation": ["r²SCAN single point with force-theorem magnetic anisotropy, stopped by an error, 3 runs (22 atoms, 150 k-points, spin-polarised): 2.3 to 4.8 min each on 16 vCPUs, summing to 9.6 min."]}}